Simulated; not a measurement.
{"formula": "CuCrS2", "space_group": "R3m", "property": "dielectric response", "method": {"name": "r²SCAN finite displacements for the vibrations and the Born charges, by forces and Berry phases, and PBEsol+U (U = 2.8 eV on Cr) perturbation theory for the electronic permittivity, at 0 K, in its magnetic order", "program": "dft", "known_error": "In our tests on magnetic insulators, nearly all with a U, PBEsol's electronic permittivity on its own structures was typically 17% above the measured one (17 crystals, whose mean errors ran from 5 to 40%), and in CrN, where it stood in as it does here, both permittivities were about 35% above those of one measured film."}, "notes": ["The indices and the reflectance, at normal incidence, hold well below the gap and above the vibrations, and the polarisability is by Clausius and Mossotti's relation. A single permittivity is a mean over directions, and the single index and the reflectance follow from the mean electronic permittivity. The principal indices are listed lowest first, and the birefringence is their spread.", "Tensors have x along a and y in the plane of a and b, and a Born tensor is that of the atom at its site's listed position, with a row for each direction of the field. An element's sites are numbered in the structure's order.", "The listed frequencies are harmonic, at Γ and transverse, with each degenerate set given once. Stability away from Γ wasn't calculated.", "The static permittivity is for a cell that keeps its shape, so it leaves out any part from a piezoelectric strain.", "The remaining notes are on the crystal's structure and ground state.", "r²SCAN can choose the wrong magnetic order, or give one to a crystal that really has none."], "caution": "Some of these results are doubtful; see the notes after them.", "values": {"static_permittivity": 17.2, "electronic_permittivity": 14.4, "ionic_permittivity": 2.8, "refractive_index": 3.79, "principal_refractive_indices": [3.742, 3.742, 3.887], "birefringence": 0.144, "reflectance_below_the_gap": 0.339, "electronic_polarisability_Å3_per_formula_unit": 12.7, "static_permittivity_tensor": [[17.6, 0, 0], [0, 17.6, 0], [0, 0, 16.3]], "electronic_permittivity_tensor": [[14.0, 0, 0], [0, 14.0, 0], [0, 0, 15.1]], "born_charges_e": [{"site": "Cu", "mean": 0.65, "tensor": [[0.79, 0, 0], [0, 0.79, 0], [0, 0, 0.37]]}, {"site": "Cr", "mean": 2.5, "tensor": [[2.94, 0, 0], [0, 2.94, 0], [0, 0, 1.61]]}, {"site": "S1", "mean": -2.02, "tensor": [[-2.21, 0, 0], [0, -2.21, 0], [0, 0, -1.64]]}, {"site": "S2", "mean": -1.13, "tensor": [[-1.52, 0, 0], [0, -1.52, 0], [0, 0, -0.35]]}], "infrared_active_frequencies_cm-1": [82, 230, 247, 296, 315, 409], "permittivity_that_each_adds": [0.0, 0.07, 0.99, 0.3, 1.41, 0.03], "other_optical_frequencies_cm-1": [], "highest_polar_longitudinal_frequency_cm-1": 410}, "structure": {"cell": {"a": 3.512, "c": 18.345}, "sites": [["Cu", "3a", 0, 0, 0], ["Cr", "3a", 0, 0, 0.1466], ["S", "3a", 0, 0, 0.4007], ["S", "3a", 0, 0, 0.8807]], "relaxed_in": "r²SCAN", "starting_structure": "a measured one from the Crystallography Open Database"}, "ground_state": {"method": "r²SCAN", "program": "dft", "energy_above_hull_meV_per_atom": 10, "magnetic_order": "antiferromagnetic"}, "notes_on_the_results": {"notes": ["Perturbation theory here doesn't take r²SCAN with spin, so the electronic permittivity is PBEsol+U's, on the same structure. HSE06 gave no electronic permittivity. The response to a field didn't converge with the k-points of our usual mesh, and no finer one was run. So PBEsol stood in for HSE06, with a U of 2.8 eV on Cr. In our tests PBEsol+U's value was 8 to 34% above HSE06's in seven magnets, and 81% in one with a narrow gap, so it doesn't compare well with another crystal's in HSE06.", "Of the 2.80 that the ions add to the mean permittivity, 1.41 comes from the vibration at 315 cm⁻¹ (kinetic energy 58% S and 42% Cr), 0.99 from that at 247 cm⁻¹ (92% S) and 0.30 from that at 296 cm⁻¹ (55% S and 40% Cr). The polar vibrations' mean frequency, weighted by what each adds and taken over inverse squares, is 283 cm⁻¹.", "The lowest optical vibration's kinetic energy is 60% Cu, 25% Cr and 14% S, and the highest one's 78% S and 18% Cr.", "With so narrow a gap the electronic permittivity can be far off.", "For comparison, the crystal was relaxed again and calculated wholly in PBEsol, with a U of 2.8 eV on Cr. Its volume there is 1.5% smaller. That gives a mean electronic permittivity of 14.49 and a static one of 16.6, with the lowest vibration at 86 cm⁻¹. That relaxation, and any run in PBEsol with phonons or Berry phases, count in this record's times, but not in its values.", "A separate calculation in HSE06, on the structure that is given, and free to go on to a finer k-mesh, gave a mean electronic permittivity of 9.16. HSE06 was usually the nearer to measurement in our tests on magnets, so this record's electronic permittivity and indices may be too high by more than its known error says. But with so narrow a gap HSE06's can be far off too.", "The remaining notes are on the crystal's structure and ground state.", "Learned potentials relaxed some other structures of this formula and put them higher, and DFT didn't calculate them, so one may still be lower.", "Without a U, the gap in r²SCAN of a compound with moments on an open d shell can be several times too narrow."]}, "run_times": {"this_property": ["r²SCAN finite-difference Γ-point phonons with their ground state (8 atoms, 196 k-points, spin-polarised): 3.0 min on 16 vCPUs (AMD EPYC).", "r²SCAN single point with Berry-phase polarisation, 9 runs (8 atoms, 11×11×11 k-mesh, spin-polarised): 49 s to 2.6 min each on 16 vCPUs (AMD EPYC), summing to 20 min.", "HSE06 single point (8 atoms, 100 k-points, spin-polarised): 25 s on 16 vCPUs (AMD EPYC).", "HSE06 DFPT permittivity and Born charges with their ground state (8 atoms, 100 k-points, spin-polarised): 28 min on 32 vCPUs (AMD EPYC).", "PBEsol+U single point, 21 runs (8 atoms, spin-polarised): from 6 s (49 k-points, light settings) to 16 s (289 k-points) on 4 vCPUs, summing to 3.7 min.", "PBEsol+U search for the lowest filling of the orbitals, 3 runs (8 atoms, 16 k-points, spin-polarised, light settings): 3 to 5 s each on 4 vCPUs, summing to 12 s.", "PBEsol+U single point with band energies, 6 runs (8 atoms, 289 k-points, spin-polarised): from 14 s (bands at 11 k-points) to 33 s (bands at 112 k-points) on 4 vCPUs (Intel Xeon), summing to 2.1 min.", "PBEsol+U DFPT permittivity and Born charges with their ground state (8 atoms, 196 k-points, 448-point k-mesh for the field's response in a reduced basis, spin-polarised): 5.2 min on 16 vCPUs (AMD EPYC).", "PBEsol+U relaxation (8 atoms, 128 k-points, spin-polarised, 6 steps): 19 s on 4 vCPUs (Intel Xeon).", "PBEsol+U DFPT Γ-point phonons, permittivity and Born charges with their ground state (8 atoms, 196 k-points, 448-point k-mesh for the field's response in a reduced basis, spin-polarised): 7.0 min on 16 vCPUs (AMD EPYC).", "Together these used 25 vCPU-hours."]}}